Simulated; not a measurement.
{"material": "amorphous Ti₀.₆Hf₀.₄O₂ on Si", "family": "amorphous insulators on silicon, germanium and other cubic channels", "design": {"channel": "Si", "host": "Ti", "guest": "Hf", "share": 0.4, "nitrogen": 0}, "what": "one cell of amorphous Ti₀.₆Hf₀.₄O₂", "formula": "Hf14Ti21O70", "method": "Quenched from the melt with the learned potential PET-MAD, which also gave the vibrations, and relaxed with its cell in r²SCAN (our DFT code). The gap with vibrations is from one snapshot, so its difference from the gap at rest is noisy. A gap is at Γ. It passes over one filled level for every 20 anions, and up to as many empty ones that are spread over fewer than ten atoms. The optical permittivity is from r²SCAN in VASP.", "check_against_measurements": {"summary": "This method failed its check, against internal photoemission from one group on 12 channels and photoemission from seven groups on silicon. Between channels, a change in the insulator's conduction edge over the channel's valence edge was 0.68 eV off (root mean square), where 0.5 was allowed and predicting no change gives 0.70. A change of insulator was 0.69 eV off for electrons, against 0.64, and 0.87 for holes, against 0.92. Without silica, both were about twice as far off as predicting no change. Against internal photoemission, the conduction edges of insulators other than silica lay 0.5 eV too low on silicon, on average, and 0.5 eV too high on germanium. Barriers for holes were 0.7 eV too high on average, and Al₂O₃'s and HfO₂'s on silicon 0.9 to 2.3 eV too high. Nine of the alloy channels weren't compared, SiGe among them. The channel's gap, which the barrier for electrons subtracts, is unchecked, as are the density, the permittivity and the bonds.", "properties": {}}, "caveats": ["By our own rule, a cell is partly crystallised if its cations' strongest Bragg peak is over half a perfect crystal's. Glassy ones have 0.15 to 0.4 of it, and some lie between.", "The hybrid's gaps of these glasses can miss those of real films by about 2 eV either way. Silica's is 9.9 eV against a measured 8.9 (Afanas'ev and Stesmans, 2000)."], "quench_ps": 14.1, "partly_crystallised": false, "density_g_cm3": 5.791, "optical_permittivity_zz": 4.647, "gap_ev": {"r2scan": 3.595, "hse06": 4.82, "dielectric_dependent_pbe0": 5.25, "dielectric_dependent_pbe0_with_vibrations": 5.041}, "cations": {"Hf": {"anions_around": 6.357, "median_bond_angstrom": 2.103}, "Ti": {"anions_around": 5.524, "median_bond_angstrom": 1.944}}, "largest_force_left_ev_angstrom": 0.029, "structure_from_learned_potential": {"lattice_angstrom": [[10.995, 0.0, 0.0], [0.0, 10.995, 0.0], [0.0, 0.0, 10.995]], "sites_fractional": [["O", 0.5139, 0.1863, 0.2164], ["Hf", 0.2782, 0.0706, 0.8908], ["Ti", 0.8989, 0.2147, 0.381], ["O", 0.2323, 0.2894, 0.9453], ["Hf", 0.3872, 0.3615, 0.8638], ["O", 0.8095, 0.552, 0.6489], ["O", 0.8609, 0.1648, 0.5369], ["Hf", 0.7294, 0.0266, 0.4953], ["O", 0.6892, 0.2922, 0.0946], ["O", 0.3462, 0.7406, 0.062], ["Ti", 0.8152, 0.4709, 0.3349], ["O", 0.2714, 0.675, 0.6582], ["O", 0.8737, 0.7299, 0.5094], ["Ti", 0.4672, 0.857, 0.0664], ["O", 0.7922, 0.5144, 0.0937], ["O", 0.5829, 0.5928, 0.5936], ["O", 0.0313, 0.231, 0.0922], ["O", 0.6972, 0.0109, 0.0905], ["O", 0.2487, 0.4909, 0.1438], ["Ti", 0.7116, 0.7053, 0.5836], ["O", 0.9906, 0.8226, 0.3495], ["O", 0.0952, 0.4888, 0.5824], ["Ti", 0.4341, 0.1899, 0.361], ["O", 0.7818, 0.3374, 0.7194], ["O", 0.3016, 0.5269, 0.8986], ["O", 0.543, 0.5263, 0.0954], ["O", 0.17, 0.0557, 0.0355], ["Ti", 0.1412, 0.7792, 0.2846], ["O", 0.9105, 0.955, 0.5479], ["O", 0.0217, 0.7301, 0.6932], ["O", 0.0217, 0.463, 0.0507], ["Ti", 0.7629, 0.1822, 0.7848], ["Ti", 0.1636, 0.3436, 0.0801], ["Ti", 0.6503, 0.4485, 0.688], ["O", 0.3892, 0.0232, 0.6411], ["O", 0.3041, 0.0837, 0.3566], ["O", 0.6318, 0.1585, 0.8741], ["O", 0.8763, 0.3308, 0.2516], ["Ti", 0.552, 0.4957, 0.4329], ["O", 0.2383, 0.6373, 0.3377], ["Ti", 0.5448, 0.8305, 0.3769], ["O", 0.5022, 0.6756, 0.3794], ["O", 0.1995, 0.9159, 0.2372], ["O", 0.5508, 0.1058, 0.451], ["O", 0.6656, 0.1065, 0.6514], ["O", 0.0326, 0.2841, 0.6497], ["Ti", 0.9482, 0.426, 0.6318], ["Hf", 0.5757, 0.1418, 0.0439], ["O", 0.4379, 0.384, 0.3033], ["O", 0.3751, 0.2579, 0.5216], ["Ti", 0.2857, 0.4655, 0.3215], ["Hf", 0.9928, 0.079, 0.9542], ["O", 0.8484, 0.6661, 0.9319], ["O", 0.6545, 0.4258, 0.3007], ["Ti", 0.5528, 0.3777, 0.1609], ["Ti", 0.0113, 0.8259, 0.5367], ["O", 0.1742, 0.1467, 0.5591], ["Hf", 0.49, 0.1744, 0.6419], ["O", 0.2653, 0.3926, 0.7079], ["O", 0.6099, 0.3794, 0.5266], ["Ti", 0.2017, 0.3185, 0.5668], ["Ti", 0.2405, 0.6263, 0.0288], ["O", 0.3859, 0.1858, 0.8007], ["O", 0.118, 0.9338, 0.6454], ["O", 0.5227, 0.3479, 0.7343], ["Ti", 0.8083, 0.9607, 0.1928], ["Hf", 0.1748, 0.5536, 0.7469], ["O", 0.4705, 0.3067, 0.0176], ["O", 0.186, 0.3712, 0.4041], ["Hf", 0.3318, 0.6906, 0.4897], ["O", 0.7291, 0.8764, 0.3371], ["O", 0.7611, 0.7591, 0.7277], ["Ti", 0.8385, 0.7337, 0.3358], ["Hf", 0.9433, 0.6317, 0.0873], ["O", 0.1131, 0.1105, 0.8137], ["Hf", 0.2693, 0.9889, 0.5205], ["Hf", 0.8711, 0.341, 0.0693], ["Hf", 0.1505, 0.0964, 0.2146], ["O", 0.1801, 0.817, 0.4668], ["O", 0.4363, 0.0161, 0.0052], ["O", 0.88, 0.3948, 0.4661], ["O", 0.6413, 0.854, 0.5332], ["Hf", 0.0117, 0.0953, 0.6476], ["O", 0.7251, 0.6147, 0.3984], ["O", 0.2414, 0.2549, 0.1969], ["Ti", 0.1227, 0.8335, 0.8103], ["O", 0.2683, 0.898, 0.8455], ["O", 0.6338, 0.5299, 0.8379], ["O", 0.9513, 0.0137, 0.1333], ["O", 0.5883, 0.775, 0.9975], ["Hf", 0.664, 0.6112, 0.9893], ["O", 0.8858, 0.0656, 0.7802], ["O", 0.0121, 0.8979, 0.9034], ["O", 0.1355, 0.6783, 0.8949], ["O", 0.0373, 0.1422, 0.3512], ["O", 0.4038, 0.8632, 0.4616], ["O", 0.503, 0.8803, 0.2235], ["O", 0.8639, 0.221, 0.9332], ["Ti", 0.8865, 0.6532, 0.7686], ["O", 0.3771, 0.5105, 0.4717], ["O", 0.9882, 0.5064, 0.7835], ["O", 0.7917, 0.0943, 0.3259], ["O", 0.8411, 0.7797, 0.1634], ["O", 0.9255, 0.5908, 0.277], ["O", 0.1096, 0.6988, 0.1335]]}, "structure_after_r2scan": {"lattice_angstrom": [[10.893, 0.177, -0.076], [0.177, 11.024, 0.047], [-0.076, 0.047, 11.046]], "sites_fractional": [["O", 0.513, 0.1836, 0.216], ["Hf", 0.2812, 0.0705, 0.8909], ["Ti", 0.8981, 0.21, 0.3789], ["O", 0.236, 0.2832, 0.9474], ["Hf", 0.3875, 0.3573, 0.8615], ["O", 0.8065, 0.556, 0.6523], ["O", 0.8603, 0.1677, 0.5349], ["Hf", 0.7278, 0.0283, 0.4956], ["O", 0.6913, 0.2883, 0.0995], ["O", 0.345, 0.7355, 0.0621], ["Ti", 0.8172, 0.4715, 0.3361], ["O", 0.2739, 0.6702, 0.6562], ["O", 0.8745, 0.7311, 0.51], ["Ti", 0.4603, 0.8565, 0.0645], ["O", 0.7903, 0.5141, 0.0921], ["O", 0.5785, 0.5992, 0.5906], ["O", 0.0347, 0.2296, 0.0938], ["O", 0.7066, 0.0096, 0.0895], ["O", 0.2495, 0.4876, 0.1466], ["Ti", 0.7102, 0.7068, 0.5831], ["O", 0.9873, 0.8254, 0.3511], ["O", 0.0906, 0.4915, 0.5823], ["Ti", 0.4291, 0.1911, 0.3572], ["O", 0.7804, 0.341, 0.7207], ["O", 0.2987, 0.5204, 0.8999], ["O", 0.5398, 0.5245, 0.0913], ["O", 0.1745, 0.0538, 0.0353], ["Ti", 0.1379, 0.779, 0.2839], ["O", 0.9085, 0.9558, 0.5514], ["O", 0.023, 0.7312, 0.6954], ["O", 0.0226, 0.4608, 0.0532], ["Ti", 0.7608, 0.1861, 0.7869], ["Ti", 0.1671, 0.3405, 0.0809], ["Ti", 0.6452, 0.452, 0.6874], ["O", 0.3922, 0.0222, 0.6381], ["O", 0.304, 0.081, 0.3578], ["O", 0.6321, 0.1592, 0.8775], ["O", 0.8805, 0.3307, 0.2537], ["Ti", 0.5529, 0.4975, 0.4279], ["O", 0.2364, 0.6383, 0.3399], ["Ti", 0.5431, 0.8301, 0.3721], ["O", 0.5019, 0.6758, 0.3718], ["O", 0.2015, 0.9116, 0.237], ["O", 0.5511, 0.1092, 0.449], ["O", 0.6675, 0.1089, 0.6513], ["O", 0.0321, 0.286, 0.6508], ["Ti", 0.9454, 0.4293, 0.6335], ["Hf", 0.5785, 0.1392, 0.0468], ["O", 0.4386, 0.3823, 0.3029], ["O", 0.3719, 0.2593, 0.5192], ["Ti", 0.2838, 0.4672, 0.3224], ["Hf", 0.995, 0.0794, 0.9546], ["O", 0.8446, 0.6654, 0.9323], ["O", 0.6549, 0.43, 0.2978], ["Ti", 0.5518, 0.3766, 0.16], ["Ti", 0.0123, 0.8262, 0.5388], ["O", 0.1727, 0.147, 0.5589], ["Hf", 0.4879, 0.1737, 0.6403], ["O", 0.2623, 0.3905, 0.7071], ["O", 0.614, 0.3848, 0.5267], ["Ti", 0.1981, 0.3195, 0.5662], ["Ti", 0.2401, 0.6233, 0.0295], ["O", 0.3868, 0.1835, 0.7978], ["O", 0.1195, 0.9335, 0.6469], ["O", 0.522, 0.347, 0.7314], ["Ti", 0.817, 0.9575, 0.1947], ["Hf", 0.1737, 0.5554, 0.7457], ["O", 0.4724, 0.3067, 0.017], ["O", 0.183, 0.3752, 0.4036], ["Hf", 0.3349, 0.6909, 0.4905], ["O", 0.7268, 0.8734, 0.3321], ["O", 0.7591, 0.7636, 0.7263], ["Ti", 0.8383, 0.7327, 0.338], ["Hf", 0.9415, 0.6299, 0.0893], ["O", 0.1131, 0.1105, 0.8137], ["Hf", 0.2688, 0.9887, 0.5206], ["Hf", 0.8722, 0.3406, 0.0715], ["Hf", 0.1522, 0.0937, 0.2137], ["O", 0.1797, 0.818, 0.4677], ["O", 0.4394, 0.018, 0.0047], ["O", 0.8792, 0.3963, 0.4688], ["O", 0.641, 0.8569, 0.5279], ["Hf", 0.0113, 0.0977, 0.6483], ["O", 0.7277, 0.6151, 0.4002], ["O", 0.2453, 0.2499, 0.1993], ["Ti", 0.1251, 0.8364, 0.8117], ["O", 0.272, 0.8966, 0.8497], ["O", 0.6254, 0.5325, 0.8364], ["O", 0.959, 0.0146, 0.1358], ["O", 0.5865, 0.7769, 0.0003], ["Hf", 0.6584, 0.6099, 0.9873], ["O", 0.8862, 0.0691, 0.7804], ["O", 0.0128, 0.8994, 0.9048], ["O", 0.1371, 0.6799, 0.8943], ["O", 0.039, 0.1355, 0.3515], ["O", 0.4043, 0.8612, 0.4616], ["O", 0.4976, 0.8834, 0.2199], ["O", 0.8649, 0.2243, 0.934], ["Ti", 0.8864, 0.6569, 0.7717], ["O", 0.3795, 0.5107, 0.4688], ["O", 0.9895, 0.5082, 0.7849], ["O", 0.7936, 0.0896, 0.3269], ["O", 0.8455, 0.7804, 0.1636], ["O", 0.9255, 0.589, 0.2769], ["O", 0.1082, 0.6969, 0.1339]]}, "run_times": ["r²SCAN and HSE06 on the channel's crystal in our DFT code (8 atoms): 26 s on 16 vCPUs (Intel Xeon).", "melt, quench and vibrations of the glass with PET-MAD, 6 runs (105 atoms): 894 to 1,101 s each on 4 vCPUs (Intel Xeon).", "r²SCAN relaxation of the glass in our DFT code, 6 runs (105 atoms): 194 to 494 s each on 16 vCPUs (AMD EPYC).", "levels of the glass in our DFT code, once with HSE06 and twice with dielectric-dependent PBE0, 6 runs (105 atoms): 345 to 821 s each on 16 vCPUs (AMD EPYC, Intel Xeon).", "melt and quench of the insulator on the channel with PET-MAD, 10 runs (218 atoms): 534 to 1,273 s each on 16 vCPUs (AMD EPYC, Intel Xeon).", "r²SCAN relaxation of the stack in our DFT code, 10 runs (218 atoms): 146 to 523 s each on 16 vCPUs (AMD EPYC, Intel Xeon)."]}